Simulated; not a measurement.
{"formula": "Y10Ge3Sb3", "space_group": "P-62m", "property": "surface energy and work function", "of": {"face": "(1 0 -1 0)", "termination": "GeSb, with 2 Y at 0.43 Å beneath it as cut"}, "method": {"name": "r²SCAN on a slab", "program": "dft", "known_error": "In our r²SCAN tests, work functions were 0.2 eV too low on average and up to 0.7 (37 faces of 16 crystals), and five elements' mean surface energies within 21% of measurement; compounds' are untested."}, "notes": ["The surface stress is rough: in our test on one face of a metal, it went from 0.8 to 1.9 N/m with the mesh and the thickness.", "The slab is bare and stoichiometric. A learned potential (PET-OMat) chose its cut and starting positions, from which r²SCAN relaxed it. A reconstruction may have been missed, and no other thickness was tried.", "The values leave out spin–orbit coupling."], "structure": {"cell": {"a": 8.741, "c": 6.398}, "sites": [["Y", "3f", 0.2449, 0, 0], ["Y", "3g", 0.7561, 0, 0.5], ["Y", "4h", "1/3", "2/3", 0.243], ["Ge", "3f", 0.6124, 0, 0], ["Sb", "3g", 0.3929, 0, 0.5]], "relaxed_in": "r²SCAN", "starting_structure": "a calculated one from the Alexandria database", "slab": {"atoms": 32, "thickness_A": 15.1, "surface_cell": {"a": 6.4, "b": 8.74, "gamma": 90.0}}}, "values": {"surface_energy_J_per_m2": 1.08, "work_function_eV": 3.92, "tensile_surface_stress_averaged_over_directions_N_per_m": 1.4, "outer_atoms_move_out_from_slab_middle_A": {"Ge": -0.15, "Sb": 0.11}}, "ground_state": {"method": "r²SCAN", "program": "dft", "energy_above_hull_meV_per_atom": 28, "magnetic_order": "none"}, "notes_on_the_results": {"notes": ["The cut breaks 14.3 Y–Y (3.71 to 3.75 Å), 10.7 Y–Ge (3.12 to 3.21 Å) and 10.7 Y–Sb (3.15 to 3.17 Å) bonds per nm², for the two new faces together."]}, "run_times": {"this_property": ["The learned potential PET-OMat, first guess at the structure, which DFT may not use (16 atoms): 8 s on 4 vCPUs (Intel Xeon).", "The learned potential PET-OMat, screening and relaxations of candidate slabs, 3 runs (at most 112 atoms): from 44 s (1 face) to 2.3 min (12 faces) on 16 vCPUs, summing to 4.0 min.", "r²SCAN relaxation in a fixed cell, 6 runs (cell with vacuum): from 29 s (32 atoms, 25 k-points, 5 steps) to 7.4 min (96 atoms, 10 k-points, 7 steps) on 16 vCPUs, summing to 19 min.", "r²SCAN single point, 10 runs: from 22 s (32 atoms, 49 k-points, cell with vacuum) to 8.8 min (48 atoms, 35 k-points, cell with vacuum) on 16 vCPUs, summing to 23 min.", "Together these used 12 vCPU-hours.", "These runs were for 6 cuts of its faces together."]}}